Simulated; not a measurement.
{"film": "amorphous In–Zn oxide (In:Zn = 1:5)", "defect": "an oxygen vacancy", "method": "Plane-wave PAW DFT in VASP 6.6.1, with the potentials In_d, Ga_d_GW, Zn, O and H, at 450 eV, in a periodic amorphous cell of about 72 metal atoms, made self-consistent at the one k-point (¼, ¼, ¼). Each run begins with a rough one in PBEsol, which in a charged cell gives a BRMIX warning, as it starts from neutral atoms. Every run is a single point at a structure that r²SCAN relaxed in our DFT code, in a cell that a learned potential had quenched. A defect's structure is a minimum from a search about one site. It needn't be the lowest there, nor its charge the stable one. The cell has one defect for about 100 O, and a uniform background cancels any charge. Its O are matched to the perfect film's by the least movement, which also names any vacant site, and a distance from the defect is from the nearest of that site and its H. r²SCAN and LAK are meta-GGAs, and HSE06 is a screened hybrid. A shift is a core electron's binding energy, as XPS sees it, less its element's mean in the perfect cell. An initial-state shift has no hole, and is that of the depth of r²SCAN's 1s level, for the metals too. A shift with the hole comes from the cost in total energy of taking an electron from one atom's O 1s, In 3d, Ga 2p or Zn 2p shell and out of the cell, while the valence electrons relax, without spin, and the atoms and the other core electrons are held. That cost less the 1s level's depth is set against its mean over eight O, or two atoms of that metal, drawn at random from the perfect cell, and the difference is added to the initial-state shift. A defect's cell is aligned with the perfect one on the levels of the half of the atoms that lie furthest from the defect. The atoms described are any hydroxyl's O, the nearest metal to any H on metal and, where electrons are trapped, the nearby metal or pair of metals whose spheres gain most s electrons in r²SCAN. Beside an H, those must also match the metals that hold the electrons in our DFT code. If that leaves no O or no metal, the most changed one is added, which is that within 4 Å whose 1s level the defect moves most, up or down. In, Ga and Zn count as bonded to O within 2.65, 2.35 and 2.5 Å, and to H within 2.45, 2.2 and 2.25, and H to O within 1.3.", "film's_making": "The film is modelled by 6 cubic, periodic and stoichiometric cells of 150 atoms, with no surface and no hydrogen of their own. A learned potential cooled each from a melt, at 30 K/ps from 1,900 to 700 K, at no pressure. Most compositions were cooled more slowly, but those like this one then tend to crystallise. 2 more of this film's cells were dropped for beginning to crystallise. r²SCAN relaxed the cells to zero pressure, though a cube keeps a shear stress of about 1 GPa, and aged them: it put a vacancy (neutral, and +2) or a proton at each O, or a hydride beside each metal atom, relaxed, undid that and relaxed again, and kept any form that was over 0.04 eV lower with no O–O or metal–metal bond. A wider search can still find lower ones. A sputtered or ALD film isn't made so, and its structure may differ.", "known_errors": "An initial-state shift can have the wrong sign beside a defect: in our first 450 or so defects, r²SCAN's hole added 0.4 to 1.0 eV at a hydroxyl, and took 0.3 to 1.0 eV from a metal with trapped electrons, 0.2 ± 0.1 from a hydride's metal and 0.1 ± 0.2 from an O beside a vacancy. Beside a charged defect that was alone, with no free carriers, the shifts would be roughly 0.2 eV higher for each positive charge and lower for each negative one, which can be 100% of them, and that isn't added. The few drawn atoms leave the zero of the shifts with a hole unsure by about 0.04 eV, or 8% of a shift of 0.5 eV. In five defects' cells, a cutoff of 600 eV or four k-points moved r²SCAN's shifts by at most 0.01 eV, or 2% of their mean size. Between gases, such shifts were within about 5% of those of PySCF with all electrons, though each metal had only two or three gases. No larger cell was tried, and no second code has repeated a film.", "lab_check": "Against hydroxyls' measured O 1s shifts in eight crystalline hydroxides and oxyhydroxides, r²SCAN's were 14% (0.16 eV) off on average, mostly too small, which passes our bar of 25%. LAK's and HSE06's were 12% off. In amorphous InGaZnO₄, ZnGa₂O₄ and ZnAl₂O₄, seven separations of O 1s from a metal's line, less the same in that metal's own oxide, were 92% (0.23 eV) off in r²SCAN, which misses that bar, though the sources themselves scatter by 0.1 to 0.3 eV. The shifts of metal–metal bonds in GaSe and InSe had the right sign and were 33% too small, but are too few for a test. No shift at a vacancy or a hydride was checked.", "series": "XPS shifts: oxygen vacancies in amorphous In–Zn oxide (In:Zn = 1:5)", "cell": {"name": "cell 5, site 98", "atoms_with_no_defect": "In12 Zn60 O78", "side_Å": 12.18, "film's_density_g/cm³": 5.92}, "charge": "0", "metals_about_the_vacant_site_in_the_perfect_film": "Zn4", "atoms_within_4_Å_of_the_defect_or_described_below,_by_their_numbers_in_this_cell,_xyz_in_Å": "the vacant site: 0.00 0.00 0.00; Zn 47: -0.46 1.30 0.94; Zn 52: 1.67 0.06 -0.04; Zn 61: -0.35 0.96 -1.49; Zn 69: -0.50 -2.35 0.32; O 144: 1.61 -2.00 0.21; O 100: -0.89 2.75 -0.64; O 83: -1.90 0.08 -2.28; O 79: 2.30 -0.35 -2.01; O 135: -0.41 -2.51 -1.82; O 129: -2.25 1.26 1.83; Zn 28: -3.01 -0.72 -0.80; O 89: 0.64 2.17 2.34; O 139: -2.49 -2.24 0.36; O 124: 3.29 0.86 0.83; O 73: -0.30 -2.69 2.27; In 4: 1.68 -2.49 -1.98; O 91: 0.41 1.97 -3.09; O 130: 1.79 -1.14 3.09; Zn 67: -1.23 -1.54 -3.30; Zn 56: 1.75 -2.84 2.13; Zn 20: 2.60 1.92 2.30; Zn 49: -2.78 2.50 -1.34", "about_this_form": ["In r²SCAN this form's highest filled level lies 0.3 to 0.7 eV under the conduction edge. "], "atoms": [{"line": "O 1s of atom 144", "is": "the most changed O within 4 Å", "neighbours_(and_how_many_O_each_metal_has)": "Zn at 2.07 Å (3 O), Zn at 2.11 Å (5 O), Zn at 2.11 Å (4 O), Zn at 2.14 Å (4 O), In at 2.24 Å (6 O)", "from_the_defect_Å": 2.58, "in_the_perfect_film": "Zn at 2.02 Å (4 O), Zn at 2.04 Å (5 O), Zn at 2.05 Å (4 O), In at 2.20 Å (6 O), Zn at 2.28 Å (5 O)", "moved_from_there_Å": 0.22, "initial-state_shift_in_r²SCAN_eV": 0.05, "of_which_the_change_from_the_perfect_film_eV": 0.28, "shift_with_the_hole_eV": {"r²SCAN": -0.17, "LAK": -0.19, "HSE06": -0.18}}, {"line": "Zn 2p of atom 47", "is": "a metal with a share of the trapped electrons", "neighbours": "O at 1.98, 2.00 and 2.18 Å; nearest metal Zn at 2.46 Å", "from_the_defect_Å": 1.67, "in_the_perfect_film": "O at 1.94, 1.95, 1.97 and 2.07 Å; nearest metal Zn at 2.76 Å", "moved_from_there_Å": 0.29, "s_electrons_gained_in_r²SCAN": 0.05, "initial-state_shift_in_r²SCAN_eV": 0.91, "of_which_the_change_from_the_perfect_film_eV": 0.95, "shift_with_the_hole_eV": {"r²SCAN": 0.29, "LAK": 0.25, "HSE06": 0.27}}, {"line": "Zn 2p of atom 61", "is": "a metal with a share of the trapped electrons", "neighbours": "O at 1.95, 2.04 and 2.06 Å; nearest metal Zn at 2.46 Å", "from_the_defect_Å": 1.81, "in_the_perfect_film": "O at 1.92, 1.96, 1.99 and 2.04 Å; nearest metal Zn at 2.76 Å", "moved_from_there_Å": 0.2, "s_electrons_gained_in_r²SCAN": 0.05, "initial-state_shift_in_r²SCAN_eV": 0.96, "of_which_the_change_from_the_perfect_film_eV": 0.7, "shift_with_the_hole_eV": {"r²SCAN": 0.34, "LAK": 0.3, "HSE06": 0.31}}], "other_atoms_within_4_Å": {"columns": "the atom (and its neighbours), its distance from the defect in Å, its initial-state shift in r²SCAN, and the change in that from the perfect film, in eV", "rows": ["Zn 52 (3 O, was 4 O) 1.67 0.74 0.64", "Zn 69 (4 O, was 5 O) 2.42 0.46 0.56", "O 100 (In2Zn3) 2.96 -0.06 -0.10", "O 83 (Zn4) 2.97 0.23 0.07", "O 79 (In2Zn2) 3.07 0.23 0.05", "O 135 (InZn3) 3.13 0.06 0.14", "O 129 (Zn4) 3.17 0.15 -0.01", "Zn 28 (4 O) 3.20 0.10 0.05", "O 89 (Zn4) 3.25 0.29 -0.02", "O 139 (Zn4) 3.37 0.35 0.08", "O 124 (Zn4) 3.50 -0.16 -0.16", "O 73 (Zn4) 3.53 -0.37 0.07", "In 4 (6 O) 3.59 -0.45 0.09", "O 91 (In2Zn2) 3.69 0.50 -0.15", "O 130 (InZn2) 3.75 -0.33 -0.04", "Zn 67 (4 O) 3.84 0.19 0.03", "Zn 56 (5 O) 3.96 -0.37 0.13", "Zn 20 (4 O) 3.96 -0.27 -0.05", "Zn 49 (4 O) 3.97 -0.10 -0.07"]}, "initial-state_shifts_in_r²SCAN_of_the_cell's_77_O": {"mean_change_from_the_perfect_film_of_the_12_within_4_Å_eV": 0.02, "greatest_eV": {"here": 0.88, "at_the_same_sites_in_the_perfect_film": 0.9}, "number_over_+0.8_eV": {"here": 1, "at_the_same_sites_in_the_perfect_film": 1}}, "mean_seconds_for_one_hole_on_16_vCPUs,_with_the_last_two_starting_from_r²SCAN's_orbitals": {"the start in PBEsol": 187, "r²SCAN": 243, "LAK": 259, "HSE06": 1629}, "run_times": ["r²SCAN ground state, with core levels and field gradients, in VASP, 2 runs (149 to 150 atoms): 352 to 380 s each on 16 vCPUs (Intel Xeon).", "single points with a core hole in r²SCAN, then LAK, then HSE06, in VASP, 3 runs (149 atoms): 1,898 to 2,820 s each on 16 vCPUs (AMD EPYC, Intel Xeon).", "LAK ground state, with core levels and field gradients, in VASP (149 atoms): 389 s on 16 vCPUs (Intel Xeon).", "HSE06 ground state, with core levels and field gradients, in VASP (149 atoms): 2,122 s on 16 vCPUs (AMD EPYC)."]}